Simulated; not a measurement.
{"formula": "Rb4Y3USe8", "space_group": "R-3m", "property": "orbital make-up of the electronic states", "method": {"name": "r²SCAN+rVV10, with Löwdin's projections of the states", "program": "our DFT code", "known_error": "In our tests on 61 crystals, our DFT code and VASP agreed within 0.05 eV on a centre and 1 point on a share nine times in ten, but another choice of orbitals often changes a share by 10 to 60% of itself, and typically moves a centre by 0.1 eV, or by 0.3 for an early metal's d and 0.7 for a metal's p."}, "notes": ["Our DFT code projects the states on free atoms' orbitals, made orthogonal by Löwdin's method, and our own script averages over energy, so counts and shares are approximate.", "A shell's centre is the mean energy of the middle 80% of its filled states, over all its element's atoms, and its marks are the means around their 10% and 90% points. Its count includes its share of the bonds, so a formally empty shell has one too.", "Energies are from the valence-band top, and states are counted down to −12 eV, or −17 for Rb 4p, Y 4d, U 6d and Se 4p. A shell may have gaps between its marks, so its centre is a mean and needn't be a level. Weight in a distant band can pull a mark far out, and the centre too.", "In reality the 5f states of U are much changed by spin–orbit coupling and by correlation, which are left out, so their figures are only a rough guide.", "The shares of the highest filled and the lowest empty state are means over any states that are degenerate with them. Those within 0.3 eV can differ, since a flatter band nearby can outweigh that state.", "The rest of the states lies in shells that aren't named, such as most elements' outer s, or in no orbital, as between the atoms. Most metals' empty p shells aren't projected on, so their neighbours' counts and shares take in part of that weight.", "The d shells of Y and U are wide enough to take in part of the neighbours' states, so their weight in the filled states can be too high.", "These states are calculated without spin–orbit coupling, which would split Rb 4p and Se 4p, and could mix or swap the make-up of the band edges.", "The remaining notes are on the crystal's structure and ground state.", "A partly filled 5f shell has several states in r²SCAN, and a calculation can end in one that is up to 0.1 eV per atom above the lowest, with another gap and another ranking of the magnetic orders.", "The ground state's moments on uranium are the spins alone, without the orbital moments that spin–orbit coupling brings. The real moments on uranium, and their order, may be quite different, or they may vanish.", "r²SCAN puts the filled 5f levels of uranium too high and the empty ones too low, so the real gap may be much wider than r²SCAN's.", "The ground state's two gaps alone don't show whether spin–orbit coupling has inverted the bands.", "With spin–orbit coupling a gap in r²SCAN+rVV10 is usually too narrow, unless the bands are inverted, so it needn't be nearer the real one than the gap without.", "r²SCAN+rVV10 can choose the wrong magnetic order, or give one to a crystal that really has none."], "caution": "The crystal's structure or ground state is in some doubt; see the notes after the results.", "structure": {"cell": {"a": 8.462, "c": 23.723}, "sites": [["Rb", "3a", 0, 0, 0], ["Rb", "9e", 0.5, 0, 0], ["Y", "9d", 0.5, 0, 0.5], ["U", "3b", 0, 0, 0.5], ["Se", "6c", 0, 0, 0.2324], ["Se", "18h", 0.1637, 0.8363, 0.1001]], "relaxed_in": "r²SCAN+rVV10", "starting_structure": "a calculated one from the Alexandria database"}, "values": {"filled_shells": {"Rb 4p": {"electrons_per_atom": 6.0, "centre_eV": -12.45, "lower_mark_eV": -12.9, "upper_mark_eV": -12.2}, "Y 4d": {"electrons_per_atom": 1.7, "centre_eV": null, "lower_mark_eV": null, "upper_mark_eV": -2.9}, "U 6d": {"electrons_per_atom": 2.0, "centre_eV": null, "lower_mark_eV": null, "upper_mark_eV": -3.2}, "U 5f": {"electrons_per_atom": 3.1, "centre_eV": -0.47, "lower_mark_eV": -2.6, "upper_mark_eV": -0.1}, "Se 4p": {"electrons_per_atom": 4.9, "centre_eV": -3.48, "lower_mark_eV": -4.6, "upper_mark_eV": -2.6}}, "shares_within_0.3_eV_of_the_valence_band_top_percent": {"U 5f": 84, "Se 4p": 7, "Y 4d": 6, "U 6d": 1, "the rest": 2}, "shares_within_0.3_eV_of_the_conduction_band_bottom_percent": {"Y 4d": 54, "U 6d": 18, "Se 4p": 8, "U 5f": 3, "the rest": 18}, "shares_of_the_highest_filled_state_percent": {"U 5f": 83, "Se 4p": 15, "the rest": 2}, "shares_of_the_lowest_empty_state_percent": {"Y 4d": 53, "U 6d": 22, "Se 4p": 6, "the rest": 19}, "other_spins_edge_below_the_valence_band_top_eV": 2.08, "other_spins_edge_above_the_conduction_band_bottom_eV": 0.12, "top_and_bottom_have_opposite_spins": false}, "ground_state": {"method": "r²SCAN+rVV10", "program": "our DFT code", "energy_above_hull_meV_per_atom": 6, "magnetic_order": "ferromagnetic", "kind_of_order_is_decided_in_this_method": false}, "notes_on_the_results": {"notes": ["Part of Y 4d lies far down, among the s bands, which pull its lower mark down to −12.1 eV, and can pull its centre too, which comes out at −4.41 eV, so neither is given as a value.", "Part of U 6d lies far down, among the s bands, which pull its lower mark down to −13.7 eV, and can pull its centre too, which comes out at −5.08 eV, so neither is given as a value.", "The highest energy at which Rb 4p holds most of the states is −12.01 eV, and the next band begins 6.80 eV above that.", "The remaining notes are on the crystal's structure and ground state.", "The magnetic order is undecided, since the lowest states are too close to rank with confidence. The spins lie 8.5 Å or more apart and hardly couple, so they would be paramagnetic at all but the lowest temperatures.", "The gap depends on the order: in r²SCAN+rVV10 and on the same k-points, another state, with opposed spins and no net moment, has a gap that is 0.07 eV wider."]}, "run_times": {"this_property": ["Our DFT code, r²SCAN+rVV10 single point with density of states (16 atoms, 4×4×4 k-mesh, 8×8×8 k-mesh for the density of states, spin-polarised): 49 s on 16 vCPUs (AMD EPYC)."]}}